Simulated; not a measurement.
{"formula": "ThTa2O7", "space_group": "C2/m", "property": "effective masses", "method": {"name": "r²SCAN without spin–orbit coupling or phonons, as the bare bands' conductivity masses, averaged over each edge's carriers at 300 K", "program": "The DFT code and BoltzTraP2 26.3.1", "known_error": "We have no test on the bands of thorium, whose masses depend strongly on the functional."}, "notes": ["A carrier's mass is the harmonic mean over directions.", "The distance to the next band is the least at one k-point, among the states within 0.1 eV of the edge.", "In reality an actinide's 5f bands are much changed by spin–orbit coupling and by correlation, which are left out, so the figures for any edge that is made of them are only a rough guide.", "Coordinates of k are in the reciprocal axes of the conventional cell.", "The remaining notes are on the crystal's structure and ground state.", "In a wide-gap oxide of Ti, V, Nb, Ta, Mo or W, the gap in r²SCAN is typically 0 to 15% below the measured edge of absorption, by our tests."], "values": {"electron_mass_mₑ": 0.94, "electron_masses_by_direction_mₑ": {"along b": 0.41, "at 2° from c": 1.4, "at 2° from the normal to the bc plane": 38}, "electron_density_of_states_mass_mₑ": 2.0, "effective_density_of_conduction_states_at_300_K_per_cm3": 7e+19, "conduction_bottom_at": "zone-boundary point k = (1, 0, 0)", "distance_to_the_next_conduction_band_eV": 0.29, "hole_mass_mₑ": 1.6, "hole_masses_by_direction_mₑ": {"along c": 0.91, "normal to the bc plane": 1.7, "along b": 6.5}, "hole_density_of_states_mass_mₑ": 2.4, "effective_density_of_valence_states_at_300_K_per_cm3": 9.6e+19, "valence_top_at": "zone-boundary point k = (1, 0, 0)", "distance_to_the_next_valence_band_eV": 0.26}, "structure": {"cell": {"a": 15.49, "b": 3.887, "c": 8.354, "beta": 96.01}, "sites": [["Th", "4i", 0.1877, 0, 0.1671], ["Ta", "4i", 0.3918, 0, 0.5198], ["Ta", "4i", 0.4289, 0, 0.1334], ["O", "4i", 0.0855, 0, 0.8891], ["O", "4i", 0.1069, 0, 0.4347], ["O", "4i", 0.3032, 0, 0.6651], ["O", "4i", 0.3051, 0, 0.0027], ["O", "4i", 0.3326, 0, 0.3073], ["O", "4i", 0.4435, 0, 0.8916], ["O", "4i", 0.4875, 0, 0.3587]], "relaxed_in": "r²SCAN", "starting_structure": "a calculated one from the Materials Project"}, "ground_state": {"method": "r²SCAN", "program": "dft", "energy_above_hull_meV_per_atom": 0, "magnetic_order": "none"}, "run_times": {"this_property": ["r²SCAN single point with band energies, 5 runs (20 atoms, 48 k-points): from 12 s (bands at 69 k-points) to 21 s (bands at 288 k-points) on 16 vCPUs (AMD EPYC), summing to 84 s.", "BoltzTraP2, band interpolation and Boltzmann transport (20 atoms, 5 bands, 586 irreducible k-points): 6 s on 4 vCPUs (AMD EPYC).", "Together these used 23 vCPU-minutes."]}}